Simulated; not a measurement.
{"title": "First ligand exchange, on hydroxylated α-Al₂O₃(0001), with 5.1 terminal OH and 5.1 bridging OH per nm²: ZrCp(NMe₂)₃ binds at O–H and loses NMe₂ as HNMe₂", "sort": "first ligand exchange", "process": "Steps of this sort occur in a precursor's half-cycle of atomic layer deposition. These molecules and this surface are one of many combinations that were calculated for comparison, and need not be a working process.", "equation": "O–H* + ZrCp(NMe₂)₃ → O–Zr(C₅H₅)(NMe₂)₂* + HNMe₂", "notation": "A star marks what is bound to the surface. Cp is cyclopentadienyl and NMe₂ is dimethylamido.", "surface": "hydroxylated α-Al₂O₃(0001), with 5.1 terminal OH and 5.1 bridging OH per nm²", "molecules": ["ZrCp(NMe₂)₃, (cyclopentadienyl)tris(dimethylamido)zirconium", "HNMe₂, dimethylamine"], "series": [{"series": "on several surfaces: ZrCp(NMe₂)₃ binds at X–H and loses NMe₂ as HNMe₂", "what_changes": "the surface", "here": "hydroxylated α-Al₂O₃(0001), with 5.1 terminal OH and 5.1 bridging OH per nm²"}, {"series": "on hydroxylated α-Al₂O₃(0001), with 5.1 terminal OH and 5.1 bridging OH per nm²: a precursor of Zr binds at O–H and loses NMe₂ as HNMe₂", "what_changes": "the rest of the precursor", "here": "ZrCp(NMe₂)₃"}], "method": {"slab": "The slab was cut from the bulk crystal, with 4 Al–O₃–Al layers, of which the lowest is held. Water was split on it, at places that were sought with the learned potential PET-MAD and ranked in r²SCAN+rVV10. Its back has the same ending, which is held too. The cell has r²SCAN+rVV10's own lattice constants. For this record DFT relaxed all but the 56 held atoms of the slab's 182 (Al₅₆H₂₈O₉₈), in a periodic cell of 12.58 by 12.58 Å at 120° (1.37 nm²) that is 32.5 Å high.", "dft": "Plane-wave PAW DFT in our DFT code, with a cutoff of 540 eV (around which the plane waves fade out), the Γ point alone, Gaussian smearing of 0.01 eV and a dipole correction. Each gas is one molecule in a box, at the same cutoff. Structures were converged on r²SCAN+rVV10's own forces, to 0.03 eV/Å unless a doubt says otherwise, by our optimiser, in which a learned potential only chooses the next point. Each energy is then a single point with a search for lower electronic states, magnetic ones included. The values in HSE06-D3(BJ), rev-vdW-DF2, RPBE and ωB97M-V are such single points on r²SCAN+rVV10's structures, and not those methods' own minima or saddles. RPBE has no dispersion term, so can put a state that dispersion binds, as it does a large adsorbed molecule, far too high.", "search": "Paths were searched with the potential PET-MAD (PET-MAD-S 1.6, learned from r²SCAN without spin), with D3(BJ) added. From 26 choices of reacting atoms it relaxed 303 poses with the bonds half made, tried to climb from 34 of them to saddles, and drove the bonds from 20 other starts, and found 33 paths, repeats included. The choices were of these sorts: at an OH bonded to one Al, with that group's own hydrogen; at an OH bonded to three Al, with that group's own hydrogen; at an OH bonded to three Al, with the proton of a neighbour, an OH bonded to one Al; at an OH bonded to one Al, with the proton of a neighbour, an OH bonded to three Al; at an O atom bonded to three Al, with the proton of a neighbour, an OH bonded to three Al; at an OH bonded to three Al, with that group's own hydrogen, from a start that also touches an O atom bonded to three Al; at an OH bonded to one Al, with that group's own hydrogen, from a start that also touches an O atom bonded to three Al; at an OH bonded to three Al, with that group's own hydrogen, from a start that also touches an OH bonded to one Al. A second learned potential made 192 further searches for saddles and relaxed 200 poses of the adsorbed gas. 5 of the lowest paths were then tried in DFT. The record gives one that runs downhill from the gas if there is one, and otherwise the lowest, preferring those without side reactions. A lower path, or another reaction altogether, may exist. Any barrier between the gas and the path's start wasn't searched for in DFT.", "zero_point_terms": "They are harmonic, from the vibrations of 19 atoms at and around the reacting bonds, with all the others held. Each is for r²SCAN+rVV10's own states, and needn't suit a method whose value is between others. None is given for a value whose free molecule isn't wholly among those atoms.", "warnings": "The optimiser's points go through the program's interface for dynamics, which can warn of a trajectory's energy whenever the search jumps to an unrelated structure. A real change of electronic state at a given structure shows against its single point, and is then listed as a doubt."}, "known_errors": ["This sort of step missed our check against measurements. Against 4 measured apparent activation energies, of silanes with silica's OH and of water with Al–CH₃, with zero-point terms added, r²SCAN+rVV10 was off by 0.27 eV on average (31% of their mean size), and too low in 2. On the same structures the error was 0.26 eV (30%) in HSE06-D3(BJ), 0.28 eV (33%) in rev-vdW-DF2, 0.48 eV (56%) in RPBE. Of 5 differences over 0.3 eV between those cases, r²SCAN+rVV10 had the right sign in 3, and was off by 0.45 eV (55%) on average. One reference was measured in supercritical CO₂, and one is our slope through two measured rates. No barrier of a metal precursor, or on a nitride, was checked. As a rough test of energies, one molecule's ligand exchanges in r²SCAN+rVV10 released this share of a whole cycle's measured heat, which includes the film's condensation: 72% for Al₂O₃.", "In 97 random steps of this kind, searched with one potential, a second search with twice the tries found a path more than 0.1 eV lower, or one with no barrier, in 16, where barriers averaged 0.9 eV. Three slower ones hadn't ended, and neither search can find a mechanism that wasn't among its routes.", "On our structures, mostly of non-metals, VASP's single points repeated 133 of r²SCAN+rVV10's barriers to 0.008 eV on average (1% of their mean size), and 159 reaction energies to 0.012 eV (1%). A finer k-mesh moved such values by under 0.01 eV on average (under 1%), and by 0.17 eV at most.", "Energies are electronic ones, extrapolated to no smearing, with no zero-point, thermal or entropy terms and no spin–orbit coupling. They hold for this slab and coverage, and the slab's size wasn't varied for this case."], "doubts": ["Some of these results are doubtful; see the notes after them."], "reacting_bonds": {"site_and_mechanism": "at an OH bonded to one Al, with that group's own hydrogen, from a start that also touches an O atom bonded to three Al (as the search began, since a pair that it drew together doesn't meet on the path)", "bonds_to_form": ["H181–N195", "Zr183–O171"], "bonds_to_break": ["O171–H181"], "pairs_that_the_search_drew_together": ["Zr183–O134"], "bonds_free_to_break_or_stay": ["Zr183–N195"]}, "outcome": "No saddle was found, and the barrier is unknown. The path ran downhill, but from a shallow minimum 0.65 eV above the adsorbed complex, and the way there wasn't calculated. So from that complex this path needs at least that much.", "values": [{"quantity": "barrier", "definition": "No saddle was found, in r²SCAN+rVV10. The other methods didn't test that.", "eV": null}, {"quantity": "adsorption energy", "definition": "The energy of the adsorbed complex less that of the reactants apart. It's negative where the gas binds, before it reacts. Only places near the reacting sites were searched.", "eV": {"r²SCAN+rVV10": -1.75, "HSE06-D3(BJ)": -1.71, "rev-vdW-DF2": -1.35, "RPBE": 1.23, "ωB97M-V": -1.83}, "agreement": "The slab's 4 methods with dispersion agree on the sign, and span 0.48 eV, or 27% of r²SCAN+rVV10's value. RPBE, without dispersion, has the opposite sign to r²SCAN+rVV10."}, {"quantity": "reaction energy", "definition": "The energy of the products apart less that of the reactants apart. It's negative where the step releases energy. The surface after was relaxed from this path's end, and may not be in its lowest form.", "eV": {"r²SCAN+rVV10": -1.37, "HSE06-D3(BJ)": -1.49, "rev-vdW-DF2": -1.22, "RPBE": -0.17, "ωB97M-V": -1.43}, "agreement": "The slab's 4 methods with dispersion agree on the sign, and span 0.27 eV, or 20% of r²SCAN+rVV10's value. RPBE, without dispersion, has the same sign as r²SCAN+rVV10."}, {"quantity": "reaction energy to the lowest product found", "definition": "The same equation's energy, to the lowest product of a separate search over sites and conformers, which a learned potential proposed and DFT relaxed. No path to that product was calculated. This case's series take this value. Its route or site, before it relaxed: at an OH bonded to one Al, with the proton of a neighbour, an OH bonded to three Al. In it O151 is bonded to Al155, Al130 and Al124; O170 is bonded to H177, Al155 and Zr183.", "eV": {"r²SCAN+rVV10": -1.82, "HSE06-D3(BJ)": -1.96, "rev-vdW-DF2": -1.6, "RPBE": -0.83, "ωB97M-V": -1.9}, "agreement": "The slab's 4 methods with dispersion agree on the sign, and span 0.36 eV, or 20% of r²SCAN+rVV10's value. RPBE, without dispersion, has the same sign as r²SCAN+rVV10."}, {"quantity": "reaction energy before anything leaves", "definition": "The energy of the path's end less that of the reactants apart.", "eV": {"r²SCAN+rVV10": -2.22, "HSE06-D3(BJ)": -2.2, "rev-vdW-DF2": -1.92, "RPBE": 0.26, "ωB97M-V": -2.31}, "agreement": "The slab's 4 methods with dispersion agree on the sign, and span 0.39 eV, or 18% of r²SCAN+rVV10's value. RPBE, without dispersion, has the opposite sign to r²SCAN+rVV10."}, {"quantity": "desorption energy of what leaves", "definition": "The energy of the products apart less that of the path's end. It includes the surface's relaxation afterwards, and no barrier to it was searched for.", "eV": {"r²SCAN+rVV10": 0.85, "HSE06-D3(BJ)": 0.72, "rev-vdW-DF2": 0.7, "RPBE": -0.43, "ωB97M-V": 0.88}, "agreement": "The slab's 4 methods with dispersion agree on the sign, and span 0.18 eV, or 21% of r²SCAN+rVV10's value. RPBE, without dispersion, has the opposite sign to r²SCAN+rVV10.", "zero_point_term_to_add_eV": {"r²SCAN+rVV10": -0.09}}], "notes": ["DFT's first path began at -1.10 eV from the reactants apart in r²SCAN+rVV10, had no saddle, and left the barrier unknown. It then tried the proposed paths that have saddles. That gave a path whose saddles and end reach -1.00 eV, and whose last energy, with any further reactions, is -1.34 eV. It was less sound or not clearly better, so this record gives the first. The first's last energy is -1.37 eV."], "states": {"about": "All of these are r²SCAN+rVV10's, unless a key names another method. An atom's number is its place in the cell, and a bonded neighbour is any atom within about 1.3 times the sum of the covalent radii, which at a saddle can be a mere contact. Energies count from the surface before the step, with any arriving gas far away. Stiff vibrations are the harmonic ones above 1300 cm⁻¹, of the atoms around the reacting bonds alone. A slab's gap and edges are those of the whole thin slab at its k-points, surface states and underside included, so they aren't the material's own. Where a molecule has no bound empty level, its LUMO is a state of its box. The dipole is the whole cell's, and is positive where its positive end is on top.", "in_order": [{"state": "the surface before the step", "is": "a minimum", "lengths_Å": {"O171–H181": 0.96}, "stiff_vibrations_per_cm": [3657, 3911], "bonded_neighbours_Å": {"O134": "Al160 1.75, Al127 1.80, Al126 1.87", "O171": "H181 0.96, Al160 1.70", "H181": "O171 0.96"}, "bader_charges_e": {"O134": -1.71, "O171": -1.44, "H181": 0.59}, "gap_eV": {"r²SCAN+rVV10": 5.73, "HSE06-D3(BJ)": 6.75}, "band_edges_from_the_vacuum_eV": {"r²SCAN+rVV10": {"highest_filled": -7.47, "lowest_empty": -1.74}, "HSE06-D3(BJ)": {"highest_filled": -8.33, "lowest_empty": -1.59}}, "dipole_e_Å": -0.01}, {"state": "the arriving gas", "is": "a molecule of ZrC₁₁H₂₃N₃", "lengths_Å": {"Zr183–N195": 2.06}, "bonded_neighbours_Å": {"Zr183": "N213 2.06, N195 2.06, N204 2.07, C187 2.54, C188 2.56, C186 2.57, C185 2.59, C184 2.59", "N195": "C196 1.44, C194 1.46, Zr183 2.06"}, "bader_charges_e": {"Zr183": 2.31, "N195": -1.24}, "homo_lumo_gap_eV": {"r²SCAN+rVV10": 3.54, "HSE06-D3(BJ)": 4.41}}, {"state": "the adsorbed complex", "is": "a minimum off the path, the lowest that was found with the gas whole, which may lie at another site", "energy_eV": -1.75, "lengths_Å": {"Zr183–N195": 2.08, "N204–Al155": 1.97, "Zr183–O170": 2.3}, "bonded_neighbours_Å": {"Al155": "O136 1.77, O141 1.78, O170 1.98, O151 2.00, N204 1.97", "O170": "H177 0.97, Al155 1.98, Zr183 2.30", "Zr183": "N195 2.08, N213 2.10, N204 2.41, O170 2.30, C185 2.51, C186 2.53, C184 2.54, C187 2.56, C188 2.57", "N195": "C196 1.45, C194 1.46, Zr183 2.08", "N204": "C205 1.46, C203 1.48, Al155 1.97, Zr183 2.41"}, "bader_charges_e": {"Al155": 2.57, "O170": -1.36, "Zr183": 2.34, "N195": -1.21, "N204": -1.4, "sum over the atoms from the gas": 0.02}, "gap_eV": {"r²SCAN+rVV10": 3.46, "HSE06-D3(BJ)": 4.38}, "dipole_e_Å": 0.64, "other_bonds_since_the_reactants": "Al155–N204 and O170–Zr183 formed"}, {"state": "the path's start", "is": "a minimum", "energy_eV": -1.1, "lengths_Å": {"H181–N195": 1.68, "Zr183–O171": 2.43, "O171–H181": 1.01, "Zr183–O134": 4.7, "Zr183–N195": 2.16}, "other_bonds_since_the_reactants": "H162–O175 formed, and O152–H162 parted"}, {"state": "the path's end", "is": "a minimum", "energy_eV": -2.22, "lengths_Å": {"H181–N195": 1.02, "Zr183–O171": 1.99, "O171–H181": 2.52, "Zr183–O134": 4.33, "Zr183–N195": 2.47}, "bonded_neighbours_Å": {"O134": "Al160 1.76, Al127 1.81, Al126 1.90", "O171": "Al160 1.70, Zr183 1.99", "H181": "N195 1.02", "Zr183": "O171 1.99, N213 2.11, N204 2.15, N195 2.47, C188 2.48, C187 2.54, C184 2.56, C186 2.63, C185 2.64", "N195": "H181 1.02, C196 1.47, C194 1.48, Zr183 2.47"}, "bader_charges_e": {"O134": -1.71, "O171": -1.49, "H181": 0.37, "Zr183": 2.42, "N195": -1.08}, "gap_eV": {"r²SCAN+rVV10": 3.06, "HSE06-D3(BJ)": 3.79}, "dipole_e_Å": 0.7, "other_bonds_since_the_reactants": "H162–O175 formed, and O152–H162 parted"}, {"state": "the surface after the step", "is": "a minimum", "lengths_Å": {"Zr183–O171": 1.93, "Zr183–O134": 4.29}, "stiff_vibrations_per_cm": [3618], "bonded_neighbours_Å": {"O134": "Al160 1.75, Al127 1.81, Al126 1.90", "O171": "Al160 1.71, Zr183 1.93", "Zr183": "O171 1.93, N213 2.05, N204 2.11, C188 2.47, C184 2.54, C187 2.54, C185 2.61, C186 2.62"}, "bader_charges_e": {"O134": -1.71, "O171": -1.46, "Zr183": 2.38}, "gap_eV": {"r²SCAN+rVV10": 3.49, "HSE06-D3(BJ)": 4.19}, "band_edges_from_the_vacuum_eV": {"r²SCAN+rVV10": {"highest_filled": -4.59, "lowest_empty": -1.11}, "HSE06-D3(BJ)": {"highest_filled": -5.17, "lowest_empty": -0.98}}, "dipole_e_Å": 0.74, "other_bonds_since_the_reactants": "H162–O175 formed, and O152–H162 parted"}, {"state": "the leaving gas", "is": "a molecule of C₂H₇N", "lengths_Å": {"H181–N195": 1.01}, "bonded_neighbours_Å": {"H181": "N195 1.01", "N195": "H181 1.01, C194 1.45, C196 1.45"}, "bader_charges_e": {"H181": 0.34, "N195": -1.03}, "homo_lumo_gap_eV": {"r²SCAN+rVV10": 5.15, "HSE06-D3(BJ)": 5.61}}]}, "structures": {"about": "Positions in Å of the reacting groups and the atoms that hold them, with the vacuum along +z. The slab is periodic in its plane, so two bonded atoms may be printed a cell apart. The minima and saddles are r²SCAN+rVV10's.", "the path's start": "Al126 -3.61 11.41 14.20; Al127 -6.22 10.84 14.59; O134 -4.66 10.38 15.39; Al160 -4.36 8.82 16.10; O171 -4.41 8.85 17.82; H181 -3.55 8.74 18.35; Zr183 -4.92 9.72 20.04; C184 -3.79 11.85 19.17; C185 -4.18 12.18 20.48; C186 -5.60 12.18 20.53; C187 -6.09 11.88 19.24; C188 -4.97 11.64 18.41; H189 -2.77 11.76 18.81; H190 -3.52 12.37 21.31; H191 -6.21 12.39 21.40; H192 -7.13 11.77 18.96; H193 -5.00 11.30 17.38; C194 -2.99 7.21 19.95; N195 -3.03 8.67 19.95; C196 -1.84 9.21 20.57; H197 -2.13 6.84 19.38; H198 -2.91 6.80 20.97; H199 -3.89 6.79 19.49; H200 -0.93 8.86 20.06; H201 -1.76 8.91 21.63; H202 -1.84 10.30 20.54; C203 -6.95 7.51 18.96; N204 -6.72 8.67 19.77; C205 -7.84 8.88 20.68; H206 -7.15 6.63 19.60; H207 -7.83 7.62 18.29; H208 -6.07 7.26 18.36; H209 -8.79 8.98 20.14; H210 -7.95 8.04 21.37; H211 -7.69 9.78 21.27; C212 -5.03 8.26 22.55; N213 -5.02 9.64 22.11; C214 -4.98 10.51 23.26; H215 -5.89 8.06 23.22; H216 -4.12 7.99 23.10; H217 -5.13 7.57 21.71; H218 -5.87 10.38 23.89; H219 -4.11 10.29 23.90; H220 -4.92 11.56 22.97", "the path's end": "Al126 -3.61 11.40 14.19; Al127 -6.21 10.83 14.60; O134 -4.65 10.38 15.41; Al160 -4.39 8.80 16.14; O171 -4.59 8.70 17.83; H181 -2.20 8.93 18.59; Zr183 -4.85 9.47 19.64; C184 -3.69 11.71 19.16; C185 -3.93 11.78 20.55; C186 -5.33 11.81 20.75; C187 -5.96 11.75 19.49; C188 -4.95 11.68 18.50; H189 -2.71 11.67 18.69; H190 -3.18 11.81 21.32; H191 -5.83 11.85 21.71; H192 -7.03 11.73 19.30; H193 -5.10 11.48 17.45; C194 -2.51 7.28 19.70; N195 -2.49 8.75 19.55; C196 -1.48 9.34 20.44; H197 -1.54 6.86 19.45; H198 -2.77 7.05 20.73; H199 -3.26 6.85 19.03; H200 -0.51 8.86 20.30; H201 -1.80 9.20 21.47; H202 -1.38 10.40 20.23; C203 -7.35 7.66 18.87; N204 -6.91 8.86 19.53; C205 -7.82 9.17 20.62; H206 -7.50 6.84 19.59; H207 -8.30 7.79 18.33; H208 -6.58 7.31 18.16; H209 -8.85 9.31 20.25; H210 -7.85 8.36 21.37; H211 -7.53 10.08 21.13; C212 -5.18 7.31 21.75; N213 -4.74 8.68 21.59; C214 -4.29 9.20 22.86; H215 -6.03 7.24 22.44; H216 -4.39 6.66 22.16; H217 -5.50 6.88 20.80; H218 -5.09 9.15 23.62; H219 -3.44 8.62 23.27; H220 -3.96 10.23 22.78"}, "notes_on_the_results": {"doubts": ["By the path's start, O152–H162 parted too. The equation doesn't show that, and the energies include it."]}, "run_times": ["search for the step's paths with the learned potential PET-MAD and D3(BJ) (220 atoms): 15,974 s on 16 vCPUs (AMD EPYC).", "first guesses at the step's saddles with the learned potential PET-MAD and D3(BJ) (220 atoms): 1,327 s on 16 vCPUs (AMD EPYC).", "searches for saddles and their ends with a learned potential, and not DFT, 3 runs (220 atoms): 47 to 732 s each on one shared H100.", "turning groups about their bonds, with no energies: 7 s on 4 vCPUs (AMD EPYC).", "relaxations with a learned potential, and not DFT, 2 runs (210 to 220 atoms): 46 to 59 s each on one shared H100.", "checks of the proposed structures with the learned potential PET-MAD and D3(BJ), 2 runs (220 atoms): 111 to 854 s each on 8 vCPUs (AMD EPYC, Intel Xeon).", "r²SCAN+rVV10 relaxation in our DFT code, with the learned potential PET-MAD choosing the steps, 11 runs (182 to 220 atoms): 79 to 316 s each on 16 vCPUs (AMD EPYC, Intel Xeon).", "r²SCAN+rVV10 single point in our DFT code, with a search for lower electronic states, 16 runs (182 to 220 atoms): 95 to 440 s each on 16 vCPUs (AMD EPYC, AMD EPYC 9755, Intel Xeon).", "r²SCAN+rVV10 relaxation of a molecule in our DFT code, with the learned potential PET-MAD choosing the steps (38 atoms): 38 s on 16 vCPUs (AMD EPYC).", "r²SCAN+rVV10 single point of a molecule in our DFT code, with a search for lower electronic states (38 atoms): 39 s on 16 vCPUs (AMD EPYC).", "r²SCAN+rVV10 search for saddles and their ends in our DFT code, with the learned potential PET-MAD choosing the steps, 2 runs (220 atoms): 4,274 to 5,518 s each on 16 vCPUs (Intel Xeon).", "search for the lowest product with the learned potential PET-MAD and D3(BJ) (220 atoms): 896 s on 16 vCPUs (Intel Xeon).", "r²SCAN+rVV10 relaxation of a molecule in our DFT code, with the learned potential PET-MAD choosing the steps, 3 runs (10 atoms): 17 to 30 s each on 8 vCPUs (AMD EPYC).", "r²SCAN+rVV10 single point of a molecule in our DFT code, with a search for lower electronic states, 3 runs (10 atoms): 19 to 34 s each on 8 vCPUs (AMD EPYC).", "rev-vdW-DF2 single point in our DFT code, with a search for lower electronic states, 2 runs (182 to 210 atoms): 64 to 72 s each on 16 vCPUs (AMD EPYC, Intel Xeon).", "RPBE single point in our DFT code, with a search for lower electronic states, 2 runs (182 to 210 atoms): 33 to 43 s each on 16 vCPUs (AMD EPYC, AMD EPYC 9R45).", "HSE06-D3(BJ) single point in our DFT code, with a search for lower electronic states, 2 runs (182 to 210 atoms): 223 to 644 s each on 16 vCPUs (AMD EPYC, Intel Xeon).", "ωB97M-V single point in our DFT code, with a search for lower electronic states, 2 runs (182 to 210 atoms): 815 to 829 s each on 16 vCPUs (AMD EPYC).", "rev-vdW-DF2 single point of a molecule in our DFT code, with a search for lower electronic states (38 atoms): 43 s on 16 vCPUs (Intel Xeon).", "RPBE single point of a molecule in our DFT code, with a search for lower electronic states (38 atoms): 23 s on 16 vCPUs (Intel Xeon).", "HSE06-D3(BJ) single point of a molecule in our DFT code, with a search for lower electronic states (38 atoms): 10 s on one H200.", "ωB97M-V single point of a molecule in our DFT code, with a search for lower electronic states (38 atoms): 20 s on one H200.", "rev-vdW-DF2 single point of a molecule in our DFT code, with a search for lower electronic states, 2 runs (10 atoms): 16 to 17 s each on 8 vCPUs (AMD EPYC).", "RPBE single point of a molecule in our DFT code, with a search for lower electronic states, 2 runs (10 atoms): 12 to 19 s each on 8 vCPUs (AMD EPYC).", "HSE06-D3(BJ) single point of a molecule in our DFT code, with a search for lower electronic states, 2 runs (10 atoms): 20 to 35 s each on 8 vCPUs (AMD EPYC).", "ωB97M-V single point of a molecule in our DFT code, with a search for lower electronic states, 2 runs (10 atoms): 58 to 79 s each on 8 vCPUs (AMD EPYC).", "rev-vdW-DF2 single points on 3 structures in our DFT code, with a search for lower electronic states (220 atoms): 356 s on 16 vCPUs (AMD EPYC 9755).", "RPBE single points on 3 structures in our DFT code, with a search for lower electronic states (220 atoms): 296 s on 16 vCPUs (Intel Xeon).", "HSE06-D3(BJ) single points on 3 structures in our DFT code, with a search for lower electronic states (220 atoms): 871 s on 16 vCPUs (AMD EPYC).", "ωB97M-V single points on 3 structures in our DFT code, with a search for lower electronic states (220 atoms): 2,767 s on 16 vCPUs (AMD EPYC).", "r²SCAN+rVV10 force constants by finite differences in our DFT code, 8 runs (38 to 220 atoms): 596 to 2,019 s each on 16 vCPUs (AMD EPYC, AMD EPYC 9755, Intel Xeon).", "r²SCAN+rVV10 force constants by finite differences in our DFT code, 2 runs (10 atoms): 155 to 248 s each on 8 vCPUs (AMD EPYC).", "rev-vdW-DF2 single points on 4 structures in our DFT code, with a search for lower electronic states (220 atoms): 377 s on 16 vCPUs (Intel Xeon).", "RPBE single points on 4 structures in our DFT code, with a search for lower electronic states (220 atoms): 191 s on 16 vCPUs (AMD EPYC).", "HSE06-D3(BJ) single points on 4 structures in our DFT code, with a search for lower electronic states (220 atoms): 63 s on one H100.", "ωB97M-V single points on 4 structures in our DFT code, with a search for lower electronic states (220 atoms): 158 s on one H100."]}